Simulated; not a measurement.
{"formula": "NiV2S6", "space_group": "C2/m", "property": "Bader charges", "method": {"name": "r²SCAN+rVV10, with Bader's analysis of the density", "program": "our DFT code", "known_error": "In our tests on over 100 crystals, our DFT code's and VASP's mean charges of an element differed by 0.01 e in the median, and by about 0.3 e at most, in perchlorates, where our DFT code's match a calculation with all the electrons."}, "notes": ["A Bader charge is not an oxidation state: in a salt it's usually smaller, and in an alloy it also counts how the atoms share the space.", "Our own script averages the atoms' charges, and gives any maximum of the density on a bond between two like atoms of a non-metal or metalloid to those atoms.", "Electrons between the atoms, as in an electride, count as an atom's unless the density has a maximum there."], "values": {"mean_charges_e": {"Ni": 0.51, "V": 1.58, "S": -0.61}, "mean_basin_volumes_Å3": {"Ni": 11.4, "V": 8.3, "S": 20.9}}, "structure": {"cell": {"a": 11.747, "b": 3.086, "c": 9.548, "beta": 117.4}, "sites": [["Ni", "2a", 0, 0, 0], ["V", "4i", 0.3234, 0, 0.7112], ["S", "4i", 0.0078, 0, 0.2325], ["S", "4i", 0.2081, 0, 0.1248], ["S", "4i", 0.3337, 0, 0.4582]], "relaxed_in": "r²SCAN+rVV10", "starting_structure": "a calculated one from the Alexandria database"}, "ground_state": {"method": "r²SCAN+rVV10", "program": "our DFT code", "energy_above_hull_meV_per_atom": 97, "magnetic_order": "none"}, "run_times": {"this_property": ["Our DFT code, r²SCAN+rVV10 single point with Bader charges (9 atoms, 735 k-points): 15 s on 16 vCPUs (AMD EPYC)."]}}